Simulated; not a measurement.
{"formula": "RbIrF5", "space_group": "C2/c", "property": "magnetic ground state among collinear orders", "method": {"name": "r²SCAN", "program": "The DFT code, and the DFT code for spin–orbit coupling, in r²SCAN's locally collinear form", "known_error": "On insulators without a U in our tests, it told rightly whether a magnet has a net moment or is an antiferromagnet in 124 of 135, missed measured ordered moments by 0.4 μB on average, and gave an order to 9 of 22 that really have none. Its competing phases and elements may have used any of our builds. Put on one zero, their energies agreed within 0.13 meV per atom in nine of ten, but about one magnetic run in fifty ended in another state."}, "notes": ["The moments are spins alone, and a site's is that within a sphere whose radius is about 0.4 of its atom's shortest bond. That holds only a third to three quarters of a 4d or 5d ion's spin.", "A label such as F2 counts that element's sites, in the structure's order.", "The values with spin–orbit coupling rest on a further run, with no atom moved and the spins started along c. All the others leave it out.", "The magnetic orders were compared without spin–orbit coupling, which is strong on Ir, and can change which is lowest."], "caution": "Some of these results are doubtful; see the notes after them.", "structure": {"cell": {"a": 7.877, "b": 7.886, "c": 7.488, "beta": 93.87}, "sites": [["Rb", "4e", 0, 0.4656, 0.25], ["Ir", "4a", 0, 0, 0], ["F", "4e", 0, 0.0933, 0.25], ["F", "8f", 0.0652, 0.2265, 0.5675], ["F", "8f", 0.2356, 0.0583, 0.9906]], "relaxed_in": "r²SCAN", "starting_structure": "a calculated one from the Alexandria database"}, "values": {"magnetic_order": "antiferromagnetic", "kind_of_order_is_decided_in_this_method": true, "net_moment_μB_per_formula_unit": 0.0, "site_moments_μB": {"Ir": [0.5, -0.5], "F2": [0.07, -0.07], "F3": [0.06, -0.06]}, "with_spin_orbit": {"sizes_of_spin_moments_μB": {"Ir": 0.36}}, "without_it_on_the_same_k_points": {"sizes_of_spin_moments_μB": {"Ir": 0.5}}, "list_of_orders": [{"order": "the ground state's order (spins opposed in all of the Ir–Ir pairs at 3.74 Å and all at 5.57 Å)", "energy_meV_per_magnetic_atom": -1.3}, {"order": "spins opposed in half of the Ir–Ir pairs at 3.74 Å and all at 5.57 Å", "energy_meV_per_magnetic_atom": -1.0}, {"order": "spins opposed in none of the Ir–Ir pairs at 3.74 Å and all at 5.57 Å", "energy_meV_per_magnetic_atom": -0.6}, {"order": "spins opposed in all of the Ir–Ir pairs at 3.74 Å and none at 5.57 Å", "energy_meV_per_magnetic_atom": -0.6}, {"order": "parallel spins", "energy_meV_per_magnetic_atom": 0}]}, "ground_state": {"method": "r²SCAN", "program": "The DFT code, and the DFT code for spin–orbit coupling, in r²SCAN's locally collinear form", "energy_above_hull_meV_per_atom": 13}, "notes_on_the_results": {"notes": ["By their coarse meshes of k-points, the list's energies can be several meV off.", "The crystal lies 13 meV per atom above another structure of this formula, one built by analogy in space group P2_12_12_1.", "Spins are opposed in all of the Ir–Ir pairs at 3.74 Å. The spins form alternating (1 0 −1) layers, 2.8 Å apart.", "This is the lowest state found from seven collinear starts. The list's distances and energies, per Ir, are from rougher runs with fewer k-points, on the structure relaxed from parallel spins. With the full k-points, and relaxed only where that promised a gain, this state lies 1.3 meV per Ir below parallel spins. Relaxing this order promised next to no gain, so its structure is the one to which the parallel start relaxed. The list leaves out further states, from −0.4 up.", "Without a U, the gap in r²SCAN of a compound with moments on an open d shell can be several times too narrow.", "The two runs' gaps are 0.87 eV with the coupling and 0.91 eV without it, and the gap that is given adds that change to the ground state's own. With the coupling, single spins ended up to 20° from their starting order and axis, so its changes include that.", "With spin–orbit coupling, Ir's spin density can point many ways within each atom, and r²SCAN has no unique form for that. The run with it takes the locally collinear form, which follows the spin's direction at each point. The gap and Ir's spin can depend strongly on that choice, and on the code. The projected form, which is the DFT code's default and takes only the spin along one axis, tends to give narrower gaps, and the multicollinear form wider ones. None is known to be the most accurate.", "The integral of the spin density's size, whatever its direction, is 1.08 μB per formula unit with the coupling and 1.08 without it."]}}